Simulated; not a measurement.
{"material": "amorphous Ge₁₈Se₈₂", "family": "infrared chalcogenide glasses", "design": {"base": "Se", "second": "Ge", "second_percent": 18, "third": null, "third_percent": 0, "fourth": null, "fourth_percent": 0}, "nominal_atomic_percent": {"Ge": 18.0, "Se": 82.0}, "method": "One cell of this glass, which learned potentials quenched from the melt and DFT then relaxed. One cell's values scatter about the glass's. The melts were cooled under a load, which was chosen to bring six trial glasses near their measured densities. So fast a quench leaves more disorder than a real glass has, and the composition may really crystallise or unmix. VASP then calculated the cells in r²SCAN+rVV10 at one k-point, without spin. A cell counts as relaxed if no force is over 0.15 eV/Å. A learned potential proposes how the ions follow a strain or a field, and directions in which it slides are pinned. That can leave one cell's modulus a fifth too high. The moduli are Voigt's averages, an upper bound. Neighbours are counted within 0.4 Å of the sum of their covalent radii but not across four-membered rings, and their means are over the atoms. The mean bond length averages each kind of bond's median. The formation energy is from the elements' crystals and molecules, whose runs had their own cutoff and k-meshes, with no correction. The electrons' responses are plain r²SCAN's. The spectrum is of independent electrons on a finer mesh, with the empty bands raised by HSE06's shift. Tauc's line is fitted where α is 100,000 to 400,000 per cm. The index is at 1550 nm, from that spectrum alone. The index leaves out the defects' absorption, below the Tauc gap or under 0.25 eV in r²SCAN. A nearly gapless cell's index can be a fifth from the others'.", "check_against_measurements": {"summary": "Against measurements on chalcogenide films and glasses, this method's mean error, and its root-mean-square error in a change, were: density 3% low and 4% (32 cases, and 1 with no value); Young's modulus 14% low and 20% (32 cases); index 7% high and 11% (18 cases); dielectric constant κ 4% high and 24% (8 cases, and 2 with no value); Tauc gap 22% low and 29% (27 cases). Over amorphous materials of all sorts, they were 1% high and 2% for 50 bond lengths, and 1% high and 13% for 53 coordination numbers. Between like materials the Tauc gap did no better than predicting no change. There were too few cases to judge dielectric constant κ. No formation energy or thermal conductivity was compared.", "properties": {"density": {"bar": "met", "least_change_taken_as_resolved": "10%"}, "Young's modulus": {"bar": "missed, with an error in a change of 20%, against a bar of 13% and 44% for predicting no change", "least_change_taken_as_resolved": "22%"}, "refractive index": {"bar": "missed, with an error in a change of 11%, against a bar of 3.5% and 22% for predicting no change", "least_change_taken_as_resolved": "13%"}, "mean bond length": {"bar": "missed, with an error in a change of 2.7% among films, against a bar of 2% and 22% for predicting no change", "least_change_taken_as_resolved": "4%"}, "mean coordination number": {"bar": "missed, with an error in a change of 13% (15% among films), against a bar of 10% and 69% for predicting no change", "least_change_taken_as_resolved": "17%"}}, "failed": {"Tauc gap, between like materials": "an error in a change of 29%, against a bar of 9% and 24% for predicting no change"}}, "atoms_in_the_cell": {"Ge": 18, "Se": 82}, "density_g_per_cm3": 4.159, "youngs_modulus_gpa": 11.786, "mean_coordination": 2.36, "mean_bond_length_angstrom": 2.374, "formation_energy_ev_per_atom": -0.075, "static_dielectric_constant": 7.511, "refractive_index": 2.497, "tauc_gap_ev": 1.617, "bulk_modulus_gpa": 10.61, "shear_modulus_gpa": 4.482, "electronic_dielectric_constant": 6.152, "hse06_gap_between_levels_at_gamma_ev": 1.939, "failures": [], "structure_from_the_learned_potential": {"cubic_cell_side_angstrom": 14.62, "positions_angstrom": {"Ge": [[11.577, 10.742, 1.456], [1.818, 1.634, 4.777], [7.265, 8.798, 8.92], [5.926, 8.448, 1.665], [0.434, 6.48, 1.822], [6.844, 1.14, 5.192], [5.54, 2.331, 13.896], [12.782, 5.059, 4.208], [4.641, 1.799, 2.496], [4.197, 7.75, 8.146], [0.879, 8.059, 7.382], [1.064, 6.161, 13.518], [11.351, 12.989, 13.129], [12.877, 8.358, 5.827], [5.228, 1.684, 8.617], [7.626, 3.084, 10.719], [0.167, 13.257, 4.907], [9.173, 3.099, 4.908]], "Se": [[13.926, 8.097, 11.14], [6.307, 7.581, 7.119], [10.118, 9.891, 3.129], [0.668, 2.537, 6.688], [8.598, 0.491, 14.553], [12.383, 3.81, 6.222], [0.49, 5.307, 3.889], [2.205, 3.277, 8.279], [10.833, 7.148, 13.109], [4.139, 13.087, 9.824], [0.052, 12.199, 2.759], [6.104, 0.072, 3.207], [13.879, 0.462, 12.031], [2.749, 13.216, 13.18], [6.85, 3.506, 5.041], [0.077, 8.84, 2.167], [11.591, 10.232, 6.544], [0.996, 8.418, 12.756], [14.347, 12.01, 6.897], [9.59, 9.051, 6.573], [4.458, 6.849, 10.332], [7.09, 11.165, 8.466], [6.144, 4.026, 12.353], [5.918, 7.107, 14.299], [13.261, 2.593, 12.955], [13.392, 13.917, 14.016], [3.002, 1.363, 9.449], [1.479, 9.469, 9.185], [6.187, 8.29, 11.004], [12.252, 12.062, 11.12], [5.238, 4.044, 8.34], [3.718, 8.6, 2.545], [9.954, 3.037, 11.27], [10.226, 14.221, 9.195], [13.212, 9.353, 0.412], [3.528, 10.018, 8.131], [6.218, 12.084, 10.438], [11.68, 7.163, 4.149], [13.91, 13.906, 8.234], [7.417, 7.466, 3.226], [4.28, 9.952, 13.182], [0.09, 1.559, 3.136], [11.926, 8.955, 12.037], [9.803, 0.126, 12.553], [13.287, 0.512, 4.686], [5.151, 11.701, 4.29], [10.4, 5.051, 10.132], [9.189, 0.753, 5.363], [7.485, 4.579, 8.888], [2.915, 11.249, 14.508], [2.418, 13.987, 5.115], [6.482, 10.785, 13.538], [6.401, 0.08, 13.899], [7.887, 5.855, 0.146], [3.616, 3.043, 4.25], [6.896, 0.943, 10.128], [13.922, 4.066, 11.319], [13.437, 6.968, 7.691], [13.685, 5.615, 0.08], [9.631, 3.845, 2.695], [0.445, 9.185, 5.331], [3.027, 0.732, 1.071], [3.162, 2.109, 13.788], [10.341, 11.959, 9.751], [6.609, 10.719, 1.232], [9.081, 12.033, 3.544], [8.974, 7.473, 1.438], [4.253, 9.569, 4.628], [10.154, 4.402, 6.62], [11.793, 14.596, 7.464], [5.932, 3.403, 1.358], [9.561, 8.224, 8.829], [2.55, 6.107, 0.751], [2.602, 6.461, 6.993], [5.385, 0.18, 6.776], [12.483, 12.821, 2.229], [9.256, 6.597, 11.483], [1.552, 4.634, 11.755], [10.076, 11.407, 14.367], [11.951, 3.696, 2.417], [7.427, 11.68, 5.112], [2.308, 12.319, 11.061]]}}, "structure_relaxed_by_dft": {"cubic_cell_side_angstrom": 14.592, "positions_angstrom": {"Ge": [[11.522, 10.772, 1.363], [1.794, 1.683, 4.825], [7.271, 8.742, 8.925], [5.918, 8.408, 1.731], [0.376, 6.511, 1.756], [6.79, 1.124, 5.198], [5.449, 2.226, 13.803], [12.723, 5.086, 4.15], [4.573, 1.788, 2.494], [4.236, 7.677, 8.164], [0.91, 7.961, 7.349], [1.047, 6.225, 13.414], [11.283, 12.981, 12.98], [12.836, 8.301, 5.856], [5.264, 1.661, 8.632], [7.689, 3.045, 10.722], [0.141, 13.229, 4.836], [9.158, 3.072, 5.035]], "Se": [[13.811, 8.107, 11.078], [6.344, 7.513, 7.116], [10.2, 9.952, 3.155], [0.728, 2.583, 6.787], [8.5, 0.443, 14.361], [12.382, 3.683, 6.077], [0.471, 5.315, 3.811], [2.341, 3.293, 8.33], [10.722, 7.246, 13.148], [4.195, 13.032, 9.928], [0.043, 12.181, 2.668], [6.051, 0.058, 3.204], [13.888, 0.436, 11.829], [2.613, 13.147, 13.203], [6.821, 3.498, 5.056], [14.541, 8.841, 2.19], [11.616, 10.21, 6.602], [0.936, 8.49, 12.677], [14.34, 11.968, 6.856], [9.545, 9.12, 6.615], [4.484, 6.789, 10.353], [7.027, 11.091, 8.412], [6.157, 3.956, 12.326], [5.946, 7.075, 14.326], [13.339, 2.553, 12.83], [13.35, 13.889, 13.836], [3.074, 1.391, 9.58], [1.494, 9.388, 9.154], [6.193, 8.277, 11.013], [12.237, 12.005, 11.011], [5.302, 4.019, 8.322], [3.694, 8.59, 2.581], [10.01, 3.045, 11.355], [10.202, 14.161, 9.102], [13.147, 9.362, 0.343], [3.582, 9.953, 8.196], [6.284, 12.028, 10.432], [11.542, 7.145, 4.232], [13.972, 13.856, 8.22], [7.444, 7.509, 3.321], [4.286, 9.917, 13.179], [0.004, 1.699, 3.247], [11.839, 8.994, 12.002], [9.679, 0.073, 12.322], [13.225, 0.494, 4.735], [5.135, 11.703, 4.27], [10.398, 5.068, 10.203], [9.136, 0.709, 5.396], [7.545, 4.566, 8.896], [2.946, 11.175, 14.541], [2.391, 13.982, 5.057], [6.535, 10.713, 13.534], [6.293, 14.561, 13.761], [7.91, 5.819, 0.256], [3.605, 3.079, 4.262], [7.01, 0.902, 10.035], [13.863, 4.123, 11.246], [13.444, 6.856, 7.678], [13.636, 5.625, 14.572], [9.535, 3.975, 2.876], [0.448, 9.097, 5.306], [2.936, 0.708, 1.107], [3.054, 2.088, 13.788], [10.355, 11.895, 9.602], [6.624, 10.668, 1.255], [9.191, 12.088, 3.674], [8.989, 7.447, 1.525], [4.257, 9.581, 4.671], [10.204, 4.291, 6.772], [11.886, 0.054, 7.484], [5.901, 3.302, 1.288], [9.583, 8.228, 8.866], [2.518, 6.232, 0.702], [2.672, 6.401, 6.941], [5.305, 0.171, 6.776], [12.485, 12.865, 2.036], [9.185, 6.621, 11.494], [1.538, 4.768, 11.596], [9.987, 11.469, 14.288], [11.82, 3.865, 2.304], [7.415, 11.641, 5.09], [2.307, 12.221, 11.087]]}}, "run_times": ["melt and quench on a learned NEP in LAMMPS, and an anneal on PET-MAD-S 1.6, 6 runs (100 atoms): 1,032 to 1,072 s each on 4 vCPUs (AMD EPYC).", "r²SCAN+rVV10 relaxation in VASP, 6 runs (100 atoms): 408 to 2,703 s each on 16 vCPUs (AMD EPYC).", "r²SCAN response to a field in VASP, 3 runs (100 atoms): 1,478 to 2,000 s each on 16 vCPUs (AMD EPYC).", "r²SCAN+rVV10 force constants in VASP, 3 runs (100 atoms): 416 to 519 s each on 16 vCPUs (AMD EPYC, Intel Xeon).", "r²SCAN+rVV10 elastic constants in VASP, 5 runs (100 atoms): 736 to 1,373 s each on 16 vCPUs (AMD EPYC, Intel Xeon).", "HSE06 levels in VASP, 4 runs (100 atoms): 178 to 363 s each on 16 vCPUs (AMD EPYC, Intel Xeon).", "r²SCAN optical spectrum in VASP, 4 runs (100 atoms): 428 to 745 s each on 16 vCPUs (AMD EPYC).", "r²SCAN response to a field in VASP, with no result: 55 s on 16 vCPUs (Intel Xeon).", "r²SCAN+rVV10 elastic constants in VASP, with no result: 737 s on 16 vCPUs (Intel Xeon)."]}